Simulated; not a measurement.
{"material": "amorphous Hf₅₆Ta₄₄ oxide", "family": "amorphous high-κ oxides", "design": {"base": "Hf", "second": "Ta", "second_percent": 44, "third": null, "third_percent": 0, "fourth": null, "fourth_percent": 0, "nitrogen": 0}, "nominal_atomic_percent": {"Hf": 17.39, "O": 68.94, "Ta": 13.66}, "method": "One cell of this glass, which learned potentials quenched from the melt and DFT then relaxed. One cell's values scatter about the glass's. Springs kept the hot anions from pairing. So fast a quench leaves more disorder than a real glass has, and the composition may really crystallise or unmix. VASP then calculated the cells in r²SCAN+rVV10 at one k-point, without spin. A cell counts as relaxed if no force is over 0.15 eV/Å. A learned potential proposes how the ions follow a strain or a field, and directions in which it slides are pinned. That can leave one cell's modulus a fifth too high. The moduli are Voigt's averages, an upper bound. Neighbours are counted within 1.32 times the cation's usual distance to its three nearest anions, and their means are over the cations. The mean bond length averages each kind of bond's median. The formation energy is from the elements' crystals and molecules, whose runs had their own cutoff and k-meshes, with no correction. The electrons' responses are plain r²SCAN's. The spectrum is of independent electrons on a finer mesh, with the empty bands raised by HSE06's shift. Tauc's line is fitted where α is 30,000 to 200,000 per cm, and no gap is given where it ends well below the cells' lowest transitions. The index is at 633 nm, from ε∞ in a finite field, with that spectrum's dispersion.", "check_against_measurements": {"summary": "Against measurements on dense films and bulk glasses of oxides and oxynitrides, this method's mean error, and its root-mean-square error in a change, were: density 1% low and 5% (45 cases); Young's modulus 18% low and 21% (29 cases); index 1% high and 3% (34 cases); dielectric constant κ 3% low and 37% (76 cases); Tauc gap 13% low and 23% (31 cases, and 1 with no value). Over amorphous materials of all sorts, they were 1% high and 2% for 50 bond lengths, and 1% high and 13% for 53 coordination numbers. No formation energy or thermal conductivity was compared.", "properties": {"density": {"bar": "met", "least_change_taken_as_resolved": "12%"}, "Young's modulus": {"bar": "missed, with an error in a change of 21% (23% among films), against a bar of 11% and 64% for predicting no change", "least_change_taken_as_resolved": "26%"}, "refractive index": {"bar": "missed, with an error in a change of 4.1% among films, against a bar of 3.5% and 19% for predicting no change", "least_change_taken_as_resolved": "7%"}, "dielectric constant κ": {"bar": "missed, with an error in a change of 37% (45% among films), against a bar of 15% and 90% for predicting no change", "least_change_taken_as_resolved": "57%"}, "Tauc gap": {"bar": "missed, with an error in a change of 23%, against a bar of 9% and 39% for predicting no change", "least_change_taken_as_resolved": "26%"}, "mean bond length": {"bar": "missed, with an error in a change of 2.7% among films, against a bar of 2% and 22% for predicting no change", "least_change_taken_as_resolved": "4%"}, "mean coordination number": {"bar": "missed, with an error in a change of 13% (15% among films), against a bar of 10% and 69% for predicting no change", "least_change_taken_as_resolved": "17%"}}}, "atoms_in_the_cell": {"Hf": 18, "O": 71, "Ta": 14}, "density_g_per_cm3": 8.062, "youngs_modulus_gpa": 101.36, "mean_coordination": 5.844, "mean_bond_length_angstrom": 2.032, "formation_energy_ev_per_atom": -3.38, "static_dielectric_constant": 16.165, "refractive_index": 2.031, "tauc_gap_ev": 5.082, "bulk_modulus_gpa": 80.308, "shear_modulus_gpa": 39.298, "electronic_dielectric_constant": 3.987, "hse06_gap_between_levels_at_gamma_ev": 5.153, "failures": [], "structure_from_the_learned_potential": {"cubic_cell_side_angstrom": 11.267, "positions_angstrom": {"Hf": [[10.101, 1.935, 2.462], [6.519, 0.351, 3.173], [5.716, 6.814, 9.886], [3.902, 9.278, 3.233], [3.111, 5.328, 4.677], [2.11, 10.403, 7.972], [1.055, 10.938, 1.174], [6.91, 8.226, 2.177], [3.265, 6.861, 7.678], [4.157, 9.53, 11.131], [4.992, 3.295, 2.039], [2.954, 2.068, 6.778], [5.914, 7.211, 5.711], [1.46, 2.505, 9.7], [10.111, 10.802, 7.844], [5.554, 11.177, 6.353], [7.047, 9.257, 8.281], [4.975, 3.744, 9.492]], "O": [[10.195, 5.454, 6.02], [6.421, 4.996, 9.812], [4.896, 2.904, 11.24], [3.646, 0.065, 7.06], [5.516, 7.887, 3.673], [7.65, 0.299, 11.036], [6.5, 11.105, 8.07], [0.445, 9.112, 2.315], [10.194, 0.56, 9.593], [8.85, 9.698, 9.299], [3.725, 3.906, 5.975], [2.169, 1.209, 5.098], [10.004, 10.966, 4.693], [5.723, 2.283, 3.755], [7.939, 7.436, 5.258], [1.829, 6.877, 9.344], [7.305, 0.21, 5.24], [8.293, 1.293, 3.257], [2.936, 10.106, 1.545], [3.911, 5.61, 9.451], [5.659, 9.012, 9.765], [2.073, 4.058, 10.884], [1.572, 1.154, 8.187], [10.976, 6.441, 3.314], [7.699, 9.771, 3.285], [2.261, 9.872, 4.316], [1.805, 5.764, 6.647], [1.135, 3.173, 6.259], [3.122, 2.587, 2.133], [7.685, 7.353, 9.169], [8.314, 6.889, 2.721], [6.509, 4.632, 1.708], [8.74, 9.629, 6.831], [6.109, 9.149, 6.411], [7.529, 2.97, 5.622], [8.683, 9.005, 0.608], [5.112, 1.99, 6.408], [11.223, 9.802, 11.119], [4.147, 7.434, 11.163], [0.63, 0.63, 2.909], [4.62, 0.117, 10.492], [3.685, 5.079, 1.199], [4.956, 10.727, 4.224], [0.239, 3.036, 1.559], [10.13, 0.37, 1.169], [9.048, 5.814, 0.345], [1.159, 5.744, 1.129], [6.247, 2.23, 9.229], [9.467, 1.19, 6.941], [3.217, 2.972, 8.653], [1.74, 4.642, 3.467], [10.158, 8.32, 4.665], [2.841, 8.676, 7.388], [10.479, 7.401, 10.11], [6.817, 7.248, 0.387], [8.911, 3.228, 1.461], [4.714, 4.557, 3.769], [5.403, 9.606, 1.649], [6.204, 5.22, 5.878], [2.48, 9.707, 9.913], [1.756, 7.834, 0.446], [0.217, 3.931, 8.72], [1.465, 1.131, 11.138], [5.325, 7.089, 7.82], [10.289, 2.388, 4.426], [2.69, 7.416, 3.221], [0.3, 9.407, 8.508], [3.896, 6.891, 5.661], [8.794, 4.738, 3.741], [0.54, 10.709, 6.513], [5.956, 1.385, 1.506]], "Ta": [[9.429, 6.386, 4.47], [9.371, 10.773, 10.92], [2.717, 6.049, 11.133], [1.003, 11.156, 4.67], [0.801, 8.393, 10.032], [1.835, 3.882, 1.718], [8.819, 9.529, 4.919], [8.292, 4.913, 1.867], [8.784, 1.639, 5.259], [5.668, 3.506, 5.293], [8.686, 7.448, 10.766], [6.013, 1.235, 10.79], [0.363, 4.593, 6.991], [1.031, 7.392, 2.34]]}}, "structure_relaxed_by_dft": {"cubic_cell_side_angstrom": 11.233, "positions_angstrom": {"Hf": [[10.075, 1.921, 2.468], [6.49, 0.357, 3.149], [5.703, 6.789, 9.847], [3.898, 9.251, 3.237], [3.049, 5.33, 4.668], [2.109, 10.384, 7.963], [1.057, 10.886, 1.186], [6.901, 8.214, 2.136], [3.251, 6.823, 7.652], [4.169, 9.515, 11.1], [4.962, 3.286, 2.016], [2.94, 2.083, 6.76], [5.884, 7.207, 5.674], [1.448, 2.482, 9.677], [10.079, 10.783, 7.832], [5.534, 11.161, 6.34], [7.028, 9.217, 8.246], [5.017, 3.723, 9.386]], "O": [[10.137, 5.454, 6.001], [6.439, 4.983, 9.784], [4.907, 2.928, 11.161], [3.639, 0.075, 7.055], [5.503, 7.877, 3.653], [7.625, 0.29, 11.05], [6.472, 11.066, 8.064], [0.458, 9.084, 2.347], [10.171, 0.558, 9.59], [8.816, 9.66, 9.293], [3.727, 3.94, 6.006], [2.173, 1.191, 5.089], [9.967, 10.953, 4.679], [5.703, 2.279, 3.739], [7.909, 7.462, 5.25], [1.831, 6.831, 9.322], [7.29, 0.204, 5.223], [8.269, 1.289, 3.244], [2.941, 10.055, 1.551], [3.924, 5.586, 9.404], [5.663, 8.981, 9.761], [2.064, 4.048, 10.842], [1.542, 1.159, 8.141], [10.92, 6.406, 3.296], [7.672, 9.756, 3.263], [2.279, 9.816, 4.339], [1.782, 5.757, 6.615], [1.15, 3.188, 6.213], [3.101, 2.55, 2.099], [7.664, 7.32, 9.111], [8.274, 6.87, 2.721], [6.474, 4.628, 1.716], [8.714, 9.615, 6.827], [6.09, 9.139, 6.372], [7.49, 2.959, 5.609], [8.644, 8.965, 0.625], [5.087, 1.995, 6.394], [11.185, 9.751, 11.101], [4.133, 7.413, 11.134], [0.643, 0.637, 2.911], [4.589, 0.132, 10.442], [3.677, 5.053, 1.208], [4.941, 10.703, 4.217], [0.225, 2.999, 1.496], [10.119, 0.341, 1.197], [9.055, 5.803, 0.348], [1.144, 5.724, 1.109], [6.282, 2.212, 9.17], [9.445, 1.214, 6.94], [3.213, 2.937, 8.651], [1.702, 4.624, 3.434], [10.127, 8.31, 4.644], [2.827, 8.645, 7.391], [10.453, 7.368, 10.037], [6.807, 7.207, 0.372], [8.879, 3.206, 1.45], [4.645, 4.532, 3.759], [5.412, 9.606, 1.639], [6.205, 5.228, 5.837], [2.477, 9.667, 9.896], [1.748, 7.81, 0.457], [0.214, 3.894, 8.692], [1.483, 1.085, 11.093], [5.319, 7.097, 7.786], [10.263, 2.415, 4.422], [2.68, 7.351, 3.25], [0.292, 9.405, 8.502], [3.88, 6.877, 5.637], [8.757, 4.714, 3.732], [0.536, 10.67, 6.498], [5.918, 1.397, 1.493]], "Ta": [[9.383, 6.378, 4.458], [9.341, 10.727, 10.913], [2.713, 6.022, 11.093], [1.001, 11.103, 4.661], [0.81, 8.367, 10.007], [1.817, 3.853, 1.693], [8.765, 9.507, 4.906], [8.266, 4.894, 1.858], [8.759, 1.64, 5.252], [5.631, 3.513, 5.267], [8.667, 7.421, 10.712], [6.001, 1.238, 10.742], [0.334, 4.579, 6.974], [1.031, 7.35, 2.346]]}}, "run_times": ["melt and quench on the learned potential PET-MAD-S 1.6, 5 runs (100 to 103 atoms): 4,018 to 9,391 s each on 4 vCPUs (AMD EPYC, Intel Xeon).", "r²SCAN+rVV10 relaxation in VASP, 6 runs (100 to 103 atoms): 457 to 1,169 s each on 16 vCPUs (AMD EPYC, Intel Xeon).", "r²SCAN response to a field in VASP, 4 runs (100 to 103 atoms): 1,291 to 4,240 s each on 16 vCPUs (AMD EPYC, Intel Xeon).", "r²SCAN+rVV10 force constants in VASP, 4 runs (100 to 103 atoms): 570 to 1,103 s each on 16 vCPUs (AMD EPYC, Intel Xeon).", "r²SCAN+rVV10 elastic constants in VASP, 6 runs (100 to 103 atoms): 937 to 2,119 s each on 16 vCPUs (AMD EPYC, Intel Xeon).", "HSE06 levels in VASP, 4 runs (100 to 103 atoms): 231 to 431 s each on 16 vCPUs (AMD EPYC, Intel Xeon).", "r²SCAN optical spectrum in VASP, 4 runs (100 to 103 atoms): 544 to 1,282 s each on 16 vCPUs (AMD EPYC, Intel Xeon).", "melt and quench on the learned potential PET-MAD-S 1.6 (with VASP's single points, to correct its pressure) (103 atoms): 4,608 s on 4 vCPUs (Intel Xeon)."]}